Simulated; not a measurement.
{"formula": "Sc(HPO4)(H2PO4)·H2O", "space_group": "P2_1/c", "property": "band gap under pressure", "method": {"name": "r²SCAN, from cells of slightly less and more volume with the shape and atoms relaxed, at 0 K", "program": "dft", "known_error": "In our tests of r²SCAN on nine mostly stiff crystals without moments, the gap's dE/d ln V was on average 1.0 eV from the measured one and its dE/dP 7 meV per GPa, though a soft crystal's error per GPa can be many times that."}, "notes": ["The remaining notes are on the crystal's structure and ground state.", "The gap in r²SCAN is typically 20 to 30% too narrow, by our tests."], "caution": "The crystal's structure or ground state is in some doubt; see the notes after the results.", "values": {"gap_slope_with_pressure_meV_per_GPa": 42.9, "gap_slope_with_log_volume_eV": -1.04, "least_direct_gap_slope_with_log_volume_eV": -1.04, "hydrostatic_bulk_modulus_GPa": 24.3}, "structure": {"cell": {"a": 5.343, "b": 8.965, "c": 14.812, "beta": 96.15}, "sites": [["Sc", "4e", 0.238, 0.0251, 0.3456], ["H", "4e", 0.1423, 0.4924, 0.3575], ["H", "4e", 0.2461, 0.1894, 0.9385], ["H", "4e", 0.2401, 0.7085, 0.0441], ["H", "4e", 0.3445, 0.1892, 0.177], ["H", "4e", 0.4205, 0.4992, 0.4016], ["P", "4e", 0.2254, 0.1634, 0.5627], ["P", "4e", 0.2827, 0.7574, 0.6914], ["O", "4e", 0.0432, 0.6169, 0.9269], ["O", "4e", 0.0881, 0.6251, 0.2082], ["O", "4e", 0.2538, 0.0363, 0.9104], ["O", "4e", 0.2372, 0.6122, 0.7396], ["O", "4e", 0.2444, 0.1978, 0.4588], ["O", "4e", 0.2598, 0.7106, 0.5879], ["O", "4e", 0.2923, 0.1833, 0.1096], ["O", "4e", 0.4176, 0.0455, 0.5918], ["O", "4e", 0.4482, 0.186, 0.2812]], "relaxed_in": "r²SCAN", "starting_structure": "a measured one from the Crystallography Open Database"}, "ground_state": {"method": "r²SCAN", "program": "dft", "energy_above_hull_meV_per_atom": 14, "band_gap_eV": 5.48, "magnetic_order": "none"}, "notes_on_the_results": {"notes": ["With 2% less and more volume (steps of 0.02 in ln V), and the shape and atoms relaxed, the pressure changes by +0.52 and −0.45 GPa, which is a bulk modulus of 24.3 GPa. Each 1% of volume changes a by 0.18%, b by 0.70% and c by 0.10%, and the angles too.", "The r²SCAN gap changes by +22 meV when squeezed and by −19 meV when stretched, so dE/d ln V is −1.04 eV and dE/dP is 42.9 meV per GPa.", "The gap stays direct, so the least direct gap has nearly the same slope.", "The remaining notes are on the crystal's structure and ground state.", "The crystal's relaxation moved far from the starting structure."]}, "run_times": {"this_property": ["r²SCAN relaxation in a fixed cell, 9 runs (68 atoms, 60 k-points): from 43 s (1 step) to 2.4 min (8 steps) on 16 vCPUs, summing to 12 min.", "r²SCAN single point with band energies, 3 runs (68 atoms, 16 k-points, bands at 42 k-points): 26 to 38 s each on 16 vCPUs (Intel Xeon), summing to 96 s.", "Together these used 3.6 vCPU-hours."]}}